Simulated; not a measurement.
{"formula": "TaCo2", "space_group": "Fd-3m", "property": "orbital make-up of the electronic states", "method": {"name": "r²SCAN, with Löwdin's projections of the states", "program": "our DFT code", "known_error": "In our tests on 61 crystals, our DFT code and VASP agreed within 0.05 eV on a centre and 1 point on a share nine times in ten, but another choice of orbitals often changes a share by 10 to 60% of itself, and typically moves a centre by 0.1 eV, or by 0.3 for an early metal's d and 0.7 for a metal's p."}, "notes": ["Our DFT code projects the states on free atoms' orbitals, made orthogonal by Löwdin's method, and our own script averages over energy, so counts and shares are approximate.", "A shell's centre is the mean energy of the middle 80% of its filled states, over all its element's atoms, and its marks are the means around their 10% and 90% points. Its count includes its share of the bonds, so a formally empty shell has one too.", "Energies are from the Fermi level, and states are counted down to −12 eV, or −17 for Ta 5d. A shell may have gaps between its marks, so its centre is a mean and needn't be a level. Weight in a distant band can pull a mark far out, and the centre too.", "Densities of states are of both spins, and are converged to about 5%, except beside narrow peaks and in dips. Those at the Fermi level are averaged over about 0.1 eV, so beside a steep edge they take in its tail.", "The rest of the states lies in shells that aren't named, such as most elements' outer s, or in no orbital, as between the atoms. Most metals' empty p shells aren't projected on, so their neighbours' counts and shares take in part of that weight.", "These states are calculated without spin–orbit coupling, which would split Ta 5d.", "The remaining notes are on the crystal's structure and ground state.", "A real form can lie above another if it is made at high pressure or temperature. DFT can also misrank two forms, as r²SCAN puts rutile above anatase, and hcp Co above bcc.", "r²SCAN puts the magnetic metals Cr, Fe and Co too low in energy beside many of their compounds, so one that has been made can seem unstable, most of all where that element is among its competing phases.", "r²SCAN can give a metal moments that are too large, or that the real one lacks, and can choose the wrong order."], "caution": "The crystal's structure or ground state is in some doubt; see the notes after the results.", "structure": {"origin_choice": 2, "cell": {"a": 6.754}, "sites": [["Ta", "8a", 0.125, 0.125, 0.125], ["Co", "16d", 0.5, 0.5, 0.5]], "relaxed_in": "r²SCAN", "starting_structure": "a measured one from the Crystallography Open Database"}, "values": {"filled_shells": {"Ta 5d": {"electrons_per_atom": 4.1, "centre_eV": -2.53, "lower_mark_eV": -5.2, "upper_mark_eV": -0.3}, "Co 3d": {"electrons_per_atom": 7.7, "centre_eV": -2.72, "lower_mark_eV": -4.6, "upper_mark_eV": -0.8}}, "states_at_the_fermi_level_per_eV_per_atom": 0.68, "mean_states_per_eV_per_atom_in_ranges_from_the_fermi_level": {"−1.5 to 0 eV": 0.97, "−0.3 to 0 eV": 1.05, "0 to 0.3 eV": 0.63, "0 to 1.5 eV": 0.99}, "shares_at_the_fermi_level_percent": {"Co 3d": 50, "Ta 5d": 41, "the rest": 9}, "states_at_the_fermi_level_per_eV_per_atom_of_its_element": {"Ta 5d": 0.85, "Co 3d": 0.51}}, "ground_state": {"method": "r²SCAN", "program": "our DFT code", "energy_above_hull_meV_per_atom": 34, "magnetic_order": "ferromagnetic"}, "notes_on_the_results": {"notes": ["Within 1.5 eV of the Fermi level the density of states, per eV and atom and averaged over about 0.1 eV, is highest (1.65) at +0.65 eV. It stays above half of that from +0.23 to +0.97 eV. Within 1.5 eV of the Fermi level it is lowest (0.58) at +0.10 eV.", "The remaining notes are on the crystal's structure and ground state.", "Another structure of this formula, one built by analogy in space group I4/mmm, lies 12 meV per atom below the crystal."]}, "run_times": {"this_property": ["Our DFT code, r²SCAN single point with density of states (6 atoms, 9×9×9 k-mesh, 17×17×17 k-mesh for the density of states, spin-polarised): 25 s on 4 vCPUs (AMD EPYC)."]}}